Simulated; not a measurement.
{"material": "amorphous Ti₀.₈Al₀.₂O₁.₃₈N₀.₃₅ on GaN", "family": "amorphous insulators on GaN and silicon carbide", "design": {"channel": "GaN", "host": "Ti", "guest": "Al", "share": 0.2, "nitrogen": 0.2}, "what": "one periodic stack of amorphous Ti₀.₈Al₀.₂O₁.₃₈N₀.₃₅ and GaN(0001), with two interfaces", "formula": "Al9Ga120Ti36H18N137O69", "method": "Quenched from the melt with the learned potential PET-MAD, and partly relaxed in r²SCAN with the channel's inner planes held. The barriers use this stack's line-up, HSE06 edges for the channel, and dielectric-dependent PBE0 edges for the vibrating glass. The channel is two mirrored halves, whose backs are capped with hydrogen and face each other across a gap.", "check_against_measurements": {"summary": "Barriers for holes were compared with 18 photoemission values from three groups, mostly of simple oxides on GaN. A change of insulator within one group's values was 0.63 eV off, against 1.03 eV for predicting no change, but among the metal oxides alone it was hardly better than predicting no change. Barriers for electrons failed the same check (1.6 eV off, no better than no change), and oxynitrides, the interface's own dipole and the other properties are unchecked.", "properties": {"barrier for holes": {"bar": "missed, with an error in a change of 0.63 eV, where 0.5 was allowed and predicting no change gives 1.03", "least_change_taken_as_resolved": "0.65 eV"}}, "failed": {"barrier for electrons": "an error in a change of 1.63 eV, against a bar of 0.50 and 1.60 for predicting no change"}}, "known_limit": "Against 12 measured cases on GaN and SiC, ten of this method's conduction edges were within about 0.8 eV, as often high as low. MgO's was about 3 eV too low, and that of an oxide of Al and Ti 1.5 eV too high. So a change in the barrier for electrons between insulators was no better than predicting none.", "caveats": ["By our own rule, a cell is partly crystallised if its cations' strongest Bragg peak is over half a perfect crystal's. Glassy ones have 0.15 to 0.4 of it, and some lie between.", "The hybrid's gaps of these glasses can miss those of real films by about 2 eV either way. Silica's is 9.9 eV against a measured 8.9 (Afanas'ev and Stesmans, 2000), and MgO's barriers on GaN are 2.3 eV for holes and 0.1 for electrons, against a measured 1.2 and 2.8 (Supardan and colleagues, 2019)."], "why_null": "On GaN, this method put the conduction edge about 3 eV too low for MgO, and 1.5 eV too high for an oxide of Al and Ti, so it gives no barrier for electrons for insulators like those.", "against_photoemission": "This very pair wasn't compared. In the check's TiO₂ on GaN, the insulator's conduction edge over the channel's valence edge is 0.53 eV above one group's measured value, and the barrier for holes is 0.34 eV above one group's measured value. Nitrogen moves the valence edge, and this design may miss by another amount.", "quench_ps": 13.8, "partly_crystallised": false, "strongest_bragg_peak_of_the_cations": 0.251, "barriers_ev": {"electrons": null, "holes": -0.34}, "r2scan_gap_at_one_k_point_ev": 1.648, "largest_force_left_ev_angstrom": 0.136, "structure_from_learned_potential": {"lattice_angstrom": [[9.567, 5.524, 0.0], [-9.567, 5.524, 0.0], [0.0, 0.0, 46.228]], "sites_fractional": [["Ga", 0.0013, 0.5068, 0.6055], ["Ga", 0.1705, 0.836, 0.6077], ["Ga", 0.0086, 0.0058, 0.6031], ["Ga", 0.17, 0.3388, 0.6048], ["Ga", 0.3392, 0.6775, 0.609], ["Ga", 0.3357, 0.1693, 0.6081], ["Ga", 0.499, 0.5057, 0.6081], ["Ga", 0.6686, 0.8397, 0.6052], ["Ga", 0.5071, 0.0072, 0.6058], ["Ga", 0.6675, 0.3413, 0.609], ["Ga", 0.8358, 0.671, 0.6059], ["Ga", 0.838, 0.1756, 0.6061], ["N", 0.1713, 0.6717, 0.5933], ["N", 0.3373, 0.0038, 0.5938], ["N", 0.1737, 0.1721, 0.5919], ["N", 0.3359, 0.5088, 0.5935], ["N", 0.5039, 0.8396, 0.5922], ["N", 0.4998, 0.3379, 0.5944], ["N", 0.6671, 0.6704, 0.5933], ["N", 0.8392, 0.0076, 0.5929], ["N", 0.6717, 0.1773, 0.5929], ["N", 0.8318, 0.5034, 0.5926], ["N", 0.0046, 0.8358, 0.5923], ["N", 0.0031, 0.341, 0.5924], ["Ga", 0.168, 0.6676, 0.5511], ["Ga", 0.3336, 0.0005, 0.5512], ["Ga", 0.1687, 0.1678, 0.55], ["Ga", 0.3343, 0.502, 0.5511], ["Ga", 0.4997, 0.8335, 0.5504], ["Ga", 0.5001, 0.3338, 0.5516], ["Ga", 0.6663, 0.6664, 0.5508], ["Ga", 0.8337, 0.0011, 0.5503], ["Ga", 0.6674, 0.1686, 0.5508], ["Ga", 0.8324, 0.4996, 0.5506], ["Ga", 0.0009, 0.8327, 0.5502], ["Ga", 0.0002, 0.3344, 0.5503], ["N", 0.0, 0.5, 0.5369], ["N", 0.1667, 0.8333, 0.5369], ["N", 0.0, 0.0, 0.5369], ["N", 0.1667, 0.3333, 0.5369], ["N", 0.3333, 0.6667, 0.5369], ["N", 0.3333, 0.1667, 0.5369], ["N", 0.5, 0.5, 0.5369], ["N", 0.6667, 0.8333, 0.5369], ["N", 0.5, 0.0, 0.5369], ["N", 0.6667, 0.3333, 0.5369], ["N", 0.8333, 0.6667, 0.5369], ["N", 0.8333, 0.1667, 0.5369], ["Ga", 0.0, 0.5, 0.4946], ["Ga", 0.1667, 0.8333, 0.4946], ["Ga", 0.0, 0.0, 0.4946], ["Ga", 0.1667, 0.3333, 0.4946], ["Ga", 0.3333, 0.6667, 0.4946], ["Ga", 0.3333, 0.1667, 0.4946], ["Ga", 0.5, 0.5, 0.4946], ["Ga", 0.6667, 0.8333, 0.4946], ["Ga", 0.5, 0.0, 0.4946], ["Ga", 0.6667, 0.3333, 0.4946], ["Ga", 0.8333, 0.6667, 0.4946], ["Ga", 0.8333, 0.1667, 0.4946], ["N", 0.1667, 0.6667, 0.4807], ["N", 0.3333, 1.0, 0.4807], ["N", 0.1667, 0.1667, 0.4807], ["N", 0.3333, 0.5, 0.4807], ["N", 0.5, 0.8333, 0.4807], ["N", 0.5, 0.3333, 0.4807], ["N", 0.6667, 0.6667, 0.4807], ["N", 0.8333, 1.0, 0.4807], ["N", 0.6667, 0.1667, 0.4807], ["N", 0.8333, 0.5, 0.4807], ["N", 0.0, 0.8333, 0.4807], ["N", 1.0, 0.3333, 0.4807], ["Ga", 0.1667, 0.6667, 0.4384], ["Ga", 0.3333, 1.0, 0.4384], ["Ga", 0.1667, 0.1667, 0.4384], ["Ga", 0.3333, 0.5, 0.4384], ["Ga", 0.5, 0.8333, 0.4384], ["Ga", 0.5, 0.3333, 0.4384], ["Ga", 0.6667, 0.6667, 0.4384], ["Ga", 0.8333, 1.0, 0.4384], ["Ga", 0.6667, 0.1667, 0.4384], ["Ga", 0.8333, 0.5, 0.4384], ["Ga", 0.0, 0.8333, 0.4384], ["Ga", 1.0, 0.3333, 0.4384], ["N", 0.0, 0.5, 0.4245], ["N", 0.1667, 0.8333, 0.4245], ["N", 0.0, 0.0, 0.4245], ["N", 0.1667, 0.3333, 0.4245], ["N", 0.3333, 0.6667, 0.4245], ["N", 0.3333, 0.1667, 0.4245], ["N", 0.5, 0.5, 0.4245], ["N", 0.6667, 0.8333, 0.4245], ["N", 0.5, 0.0, 0.4245], ["N", 0.6667, 0.3333, 0.4245], ["N", 0.8333, 0.6667, 0.4245], ["N", 0.8333, 0.1667, 0.4245], ["Ga", 0.0, 0.5, 0.3822], ["Ga", 0.1667, 0.8333, 0.3822], ["Ga", 0.0, 0.0, 0.3822], ["Ga", 0.1667, 0.3333, 0.3822], ["Ga", 0.3333, 0.6667, 0.3822], ["Ga", 0.3333, 0.1667, 0.3822], ["Ga", 0.5, 0.5, 0.3822], ["Ga", 0.6667, 0.8333, 0.3822], ["Ga", 0.5, 0.0, 0.3822], ["Ga", 0.6667, 0.3333, 0.3822], ["Ga", 0.8333, 0.6667, 0.3822], ["Ga", 0.8333, 0.1667, 0.3822], ["N", 0.1667, 0.6667, 0.3684], ["N", 0.3333, 1.0, 0.3684], ["N", 0.1667, 0.1667, 0.3684], ["N", 0.3333, 0.5, 0.3684], ["N", 0.5, 0.8333, 0.3684], ["N", 0.5, 0.3333, 0.3684], ["N", 0.6667, 0.6667, 0.3684], ["N", 0.8333, 1.0, 0.3684], ["N", 0.6667, 0.1667, 0.3684], ["N", 0.8333, 0.5, 0.3684], ["N", 0.0, 0.8333, 0.3684], ["N", 1.0, 0.3333, 0.3684], ["H", 0.3333, 1.0, 0.3463], ["H", 0.1667, 0.1667, 0.3463], ["H", 0.3333, 0.5, 0.3463], ["H", 0.5, 0.8333, 0.3463], ["H", 0.6667, 0.6667, 0.3463], ["H", 0.6667, 0.1667, 0.3463], ["H", 0.8333, 0.5, 0.3463], ["H", 0.0, 0.8333, 0.3463], ["H", 1.0, 0.3333, 0.3463], ["Ga", 0.0009, 0.5009, 0.0067], ["Ga", 0.1696, 0.8397, 0.9987], ["Ga", 0.0008, 0.0033, 0.0016], ["Ga", 0.167, 0.3313, 0.9973], ["Ga", 0.3328, 0.6681, 0.9991], ["Ga", 0.3327, 0.1666, 0.0021], ["Ga", 0.4989, 0.5059, 0.0013], ["Ga", 0.6672, 0.8353, 0.0002], ["Ga", 0.5028, 0.0066, 0.9996], ["Ga", 0.6644, 0.3353, 0.0021], ["Ga", 0.8361, 0.6739, 0.9981], ["Ga", 0.8307, 0.1683, 0.9992], ["N", 0.167, 0.6698, 0.0132], ["N", 0.3365, 0.0026, 0.0149], ["N", 0.167, 0.1683, 0.0142], ["N", 0.3284, 0.4991, 0.0134], ["N", 0.5006, 0.8372, 0.0128], ["N", 0.4988, 0.3378, 0.0146], ["N", 0.6687, 0.6694, 0.0139], ["N", 0.8318, 0.0027, 0.014], ["N", 0.667, 0.1707, 0.0149], ["N", 0.8342, 0.5052, 0.0128], ["N", 0.0019, 0.8359, 0.0138], ["N", 0.0016, 0.3336, 0.0132], ["Ga", 0.1689, 0.6692, 0.0565], ["Ga", 0.3342, 0.0003, 0.0565], ["Ga", 0.1668, 0.1671, 0.0564], ["Ga", 0.332, 0.4993, 0.0558], ["Ga", 0.5005, 0.8343, 0.0557], ["Ga", 0.4994, 0.3338, 0.0567], ["Ga", 0.6673, 0.6672, 0.0562], ["Ga", 0.8328, 0.0001, 0.0562], ["Ga", 0.6664, 0.1663, 0.0565], ["Ga", 0.8322, 0.5012, 0.0567], ["Ga", 0.0006, 0.8336, 0.0559], ["Ga", 0.0004, 0.3313, 0.0564], ["N", 0.0, 0.5, 0.07], ["N", 0.1667, 0.8333, 0.07], ["N", 0.0, 0.0, 0.07], ["N", 0.1667, 0.3333, 0.07], ["N", 0.3333, 0.6667, 0.07], ["N", 0.3333, 0.1667, 0.07], ["N", 0.5, 0.5, 0.07], ["N", 0.6667, 0.8333, 0.07], ["N", 0.5, 0.0, 0.07], ["N", 0.6667, 0.3333, 0.07], ["N", 0.8333, 0.6667, 0.07], ["N", 0.8333, 0.1667, 0.07], ["Ga", 0.0, 0.5, 0.1124], ["Ga", 0.1667, 0.8333, 0.1124], ["Ga", 0.0, 0.0, 0.1124], ["Ga", 0.1667, 0.3333, 0.1124], ["Ga", 0.3333, 0.6667, 0.1124], ["Ga", 0.3333, 0.1667, 0.1124], ["Ga", 0.5, 0.5, 0.1124], ["Ga", 0.6667, 0.8333, 0.1124], ["Ga", 0.5, 0.0, 0.1124], ["Ga", 0.6667, 0.3333, 0.1124], ["Ga", 0.8333, 0.6667, 0.1124], ["Ga", 0.8333, 0.1667, 0.1124], ["N", 0.1667, 0.6667, 0.1262], ["N", 0.3333, 1.0, 0.1262], ["N", 0.1667, 0.1667, 0.1262], ["N", 0.3333, 0.5, 0.1262], ["N", 0.5, 0.8333, 0.1262], ["N", 0.5, 0.3333, 0.1262], ["N", 0.6667, 0.6667, 0.1262], ["N", 0.8333, 1.0, 0.1262], ["N", 0.6667, 0.1667, 0.1262], ["N", 0.8333, 0.5, 0.1262], ["N", 0.0, 0.8333, 0.1262], ["N", 1.0, 0.3333, 0.1262], ["Ga", 0.1667, 0.6667, 0.1685], ["Ga", 0.3333, 1.0, 0.1685], ["Ga", 0.1667, 0.1667, 0.1685], ["Ga", 0.3333, 0.5, 0.1685], ["Ga", 0.5, 0.8333, 0.1685], ["Ga", 0.5, 0.3333, 0.1685], ["Ga", 0.6667, 0.6667, 0.1685], ["Ga", 0.8333, 1.0, 0.1685], ["Ga", 0.6667, 0.1667, 0.1685], ["Ga", 0.8333, 0.5, 0.1685], ["Ga", 0.0, 0.8333, 0.1685], ["Ga", 1.0, 0.3333, 0.1685], ["N", 0.0, 0.5, 0.1824], ["N", 0.1667, 0.8333, 0.1824], ["N", 0.0, 0.0, 0.1824], ["N", 0.1667, 0.3333, 0.1824], ["N", 0.3333, 0.6667, 0.1824], ["N", 0.3333, 0.1667, 0.1824], ["N", 0.5, 0.5, 0.1824], ["N", 0.6667, 0.8333, 0.1824], ["N", 0.5, 0.0, 0.1824], ["N", 0.6667, 0.3333, 0.1824], ["N", 0.8333, 0.6667, 0.1824], ["N", 0.8333, 0.1667, 0.1824], ["Ga", 0.0, 0.5, 0.2247], ["Ga", 0.1667, 0.8333, 0.2247], ["Ga", 0.0, 0.0, 0.2247], ["Ga", 0.1667, 0.3333, 0.2247], ["Ga", 0.3333, 0.6667, 0.2247], ["Ga", 0.3333, 0.1667, 0.2247], ["Ga", 0.5, 0.5, 0.2247], ["Ga", 0.6667, 0.8333, 0.2247], ["Ga", 0.5, 0.0, 0.2247], ["Ga", 0.6667, 0.3333, 0.2247], ["Ga", 0.8333, 0.6667, 0.2247], ["Ga", 0.8333, 0.1667, 0.2247], ["N", 0.1667, 0.6667, 0.2386], ["N", 0.3333, 1.0, 0.2386], ["N", 0.1667, 0.1667, 0.2386], ["N", 0.3333, 0.5, 0.2386], ["N", 0.5, 0.8333, 0.2386], ["N", 0.5, 0.3333, 0.2386], ["N", 0.6667, 0.6667, 0.2386], ["N", 0.8333, 1.0, 0.2386], ["N", 0.6667, 0.1667, 0.2386], ["N", 0.8333, 0.5, 0.2386], ["N", 0.0, 0.8333, 0.2386], ["N", 1.0, 0.3333, 0.2386], ["H", 0.3333, 1.0, 0.2606], ["H", 0.1667, 0.1667, 0.2606], ["H", 0.3333, 0.5, 0.2606], ["H", 0.5, 0.8333, 0.2606], ["H", 0.6667, 0.6667, 0.2606], ["H", 0.6667, 0.1667, 0.2606], ["H", 0.8333, 0.5, 0.2606], ["H", 0.0, 0.8333, 0.2606], ["H", 1.0, 0.3333, 0.2606], ["N", 0.4637, 0.6106, 0.9009], ["O", 0.3446, 0.0397, 0.7524], ["O", 0.558, 0.2298, 0.8619], ["Ti", 0.6975, 0.7012, 0.7189], ["Ti", 0.4919, 0.3454, 0.9472], ["Al", 0.6751, 0.1927, 0.9452], ["Ti", 0.9106, 0.3641, 0.8935], ["O", 0.232, 0.0371, 0.8551], ["O", 0.9148, 0.4156, 0.7468], ["O", 0.479, 0.4997, 0.6485], ["Ti", 0.9479, 0.0085, 0.7217], ["Al", 0.6845, 0.628, 0.8382], ["O", 0.867, 0.0189, 0.6848], ["Al", 0.9427, 0.6591, 0.8699], ["N", 0.3657, 0.7123, 0.6495], ["O", 0.5562, 0.0265, 0.6447], ["O", 0.1409, 0.8735, 0.8023], ["Ti", 0.7219, 0.2169, 0.6689], ["Al", 0.1771, 0.5813, 0.8619], ["N", 0.1329, 0.131, 0.694], ["N", 0.1625, 0.138, 0.9018], ["O", 0.363, 0.3456, 0.8552], ["N", 0.6258, 0.1945, 0.7506], ["N", 0.6737, 0.9626, 0.7992], ["N", 0.4344, 0.7101, 0.7892], ["Ti", 0.5414, 0.3981, 0.6743], ["O", 0.0959, 0.1107, 0.7895], ["O", 0.2444, 0.7316, 0.7469], ["O", 0.8362, 0.4957, 0.8855], ["N", 0.0224, 0.6299, 0.6996], ["O", 0.0096, 0.1649, 0.7424], ["O", 0.7579, 0.8796, 0.7353], ["Ti", 0.2159, 0.3123, 0.7199], ["N", 0.6651, 0.3536, 0.651], ["Al", 0.2903, 0.0115, 0.821], ["Ti", 0.8685, 0.5369, 0.6708], ["O", 0.2036, 0.87, 0.961], ["O", 0.5999, 0.9782, 0.8568], ["O", 0.5119, 0.0458, 0.9592], ["Ti", 0.0414, 0.4639, 0.7169], ["N", 0.4451, 0.9888, 0.813], ["O", 0.3648, 0.4231, 0.6974], ["Ti", 0.0261, 0.9866, 0.8793], ["Ti", 0.0058, 0.7774, 0.7209], ["O", 0.0615, 0.9443, 0.7436], ["Ti", 0.097, 0.2641, 0.7786], ["N", 0.6435, 0.7719, 0.847], ["O", 0.6181, 0.4088, 0.7602], ["O", 0.1453, 0.2901, 0.9586], ["Ti", 0.843, 0.8525, 0.9426], ["Ti", 0.3884, 0.3523, 0.8161], ["Al", 0.3433, 0.0108, 0.9459], ["O", 0.5827, 0.6288, 0.7499], ["O", 0.0197, 0.9956, 0.6444], ["O", 0.3228, 0.1466, 0.6488], ["O", 0.1991, 0.8996, 0.701], ["Ti", 0.5619, 0.9062, 0.6718], ["N", 0.7477, 0.7705, 0.7944], ["O", 0.6585, 0.0646, 0.693], ["O", 0.3455, 0.1749, 0.8016], ["Ti", 0.3913, 0.5912, 0.6753], ["Ti", 0.0468, 0.1664, 0.9302], ["O", 0.4985, 0.5026, 0.9609], ["O", 0.5249, 0.8544, 0.9152], ["Ti", 0.4892, 0.7036, 0.9367], ["O", 0.8095, 0.1791, 0.9609], ["O", 0.5743, 0.5012, 0.8107], ["O", 0.0004, 0.8172, 0.8877], ["Ti", 0.2512, 0.5976, 0.7733], ["O", 0.0774, 0.5259, 0.894], ["Ti", 0.7144, 0.6031, 0.7766], ["O", 0.8443, 0.3695, 0.6905], ["Ti", 0.1843, 0.0197, 0.671], ["Ti", 0.2169, 0.7411, 0.6773], ["Ti", 0.6494, 0.1525, 0.8441], ["O", 0.2937, 0.2399, 0.7465], ["O", 0.3584, 0.0426, 0.909], ["O", 0.3499, 0.171, 0.9613], ["O", 0.1767, 0.8434, 0.648], ["O", 0.228, 0.583, 0.6936], ["O", 0.9683, 0.2613, 0.8026], ["Ti", 0.3669, 0.8991, 0.7338], ["Ti", 0.3325, 0.1545, 0.886], ["O", 0.8538, 0.2002, 0.6466], ["Ti", 0.7592, 0.3566, 0.77], ["O", 0.3987, 0.8653, 0.6948], ["O", 0.9729, 0.2501, 0.9098], ["O", 0.1498, 0.3077, 0.6434], ["O", 0.5236, 0.9187, 0.7508], ["Ti", 0.4773, 0.8339, 0.8241], ["O", 0.495, 0.2593, 0.7026], ["N", 0.1777, 0.4395, 0.7461], ["O", 0.1328, 0.4093, 0.8505], ["O", 0.6321, 0.5185, 0.8688], ["O", 0.976, 0.0062, 0.9616], ["O", 0.8307, 0.6716, 0.7418], ["O", 0.0744, 0.6562, 0.8474], ["O", 0.9872, 0.5402, 0.6444], ["O", 0.7016, 0.2346, 0.8036], ["Ti", 0.6125, 0.8087, 0.7706], ["O", 0.7184, 0.2734, 0.9111], ["O", 0.6717, 0.815, 0.9591], ["O", 0.6818, 0.5445, 0.6924], ["N", 0.9033, 0.8193, 0.6965], ["O", 0.1201, 0.6012, 0.7961], ["O", 0.2713, 0.3968, 0.7978], ["O", 0.3455, 0.6634, 0.9602], ["Al", 0.6538, 0.3748, 0.8871], ["O", 0.8404, 0.6911, 0.6462], ["Ti", 0.0236, 0.6866, 0.8104], ["Ti", 0.9872, 0.2465, 0.8416], ["Al", 0.2039, 0.0707, 0.7673], ["Ti", 0.489, 0.2414, 0.7413], ["O", 0.8526, 0.7094, 0.9586], ["Ti", 0.5823, 0.0614, 0.7829], ["Ti", 0.0255, 0.1926, 0.6692], ["O", 0.6461, 0.3305, 0.9615], ["O", 0.8919, 0.9611, 0.9092], ["O", 0.8686, 0.6863, 0.8376], ["O", 0.0517, 0.3198, 0.6968], ["O", 0.6871, 0.8572, 0.6456], ["N", 0.4854, 0.339, 0.9079], ["O", 0.9457, 0.0447, 0.8476], ["Al", 0.4667, 0.4661, 0.8837], ["Ti", 0.7787, 0.907, 0.8235], ["N", 0.8408, 0.2613, 0.8572], ["Ti", 0.5162, 0.7777, 0.8789], ["Ti", 0.8485, 0.8601, 0.6611], ["O", 0.8505, 0.5567, 0.7894], ["N", 0.3592, 0.7201, 0.8543], ["O", 0.5555, 0.7248, 0.6926]]}, "structure_after_r2scan": {"lattice_angstrom": [[9.567, 5.524, 0.0], [-9.567, 5.524, 0.0], [0.0, 0.0, 46.228]], "sites_fractional": [["Ga", 0.9987, 0.5025, 0.6065], ["Ga", 0.1673, 0.8304, 0.6078], ["Ga", 0.0051, 0.9996, 0.6037], ["Ga", 0.1661, 0.3323, 0.6058], ["Ga", 0.3355, 0.6705, 0.609], ["Ga", 0.3323, 0.1633, 0.6084], ["Ga", 0.4958, 0.4988, 0.6083], ["Ga", 0.6648, 0.8335, 0.6054], ["Ga", 0.5032, 0.0011, 0.6061], ["Ga", 0.6645, 0.3345, 0.6091], ["Ga", 0.8323, 0.6658, 0.606], ["Ga", 0.835, 0.1696, 0.6065], ["N", 0.1681, 0.6665, 0.5934], ["N", 0.3342, 0.9987, 0.5937], ["N", 0.1702, 0.1664, 0.5923], ["N", 0.3323, 0.5017, 0.5937], ["N", 0.5006, 0.8343, 0.5923], ["N", 0.497, 0.332, 0.5943], ["N", 0.6632, 0.6647, 0.5932], ["N", 0.8363, 0.0018, 0.5931], ["N", 0.6689, 0.1708, 0.5931], ["N", 0.8297, 0.4986, 0.5929], ["N", 0.0019, 0.8309, 0.5923], ["N", 0.0002, 0.3363, 0.5929], ["Ga", 0.1674, 0.6669, 0.5512], ["Ga", 0.3333, 0.9999, 0.5513], ["Ga", 0.1683, 0.1673, 0.5504], ["Ga", 0.3338, 0.5011, 0.5514], ["Ga", 0.4994, 0.8331, 0.5506], ["Ga", 0.4997, 0.3332, 0.5517], ["Ga", 0.6657, 0.6658, 0.5509], ["Ga", 0.8335, 0.0006, 0.5506], ["Ga", 0.667, 0.168, 0.5511], ["Ga", 0.8324, 0.4992, 0.551], ["Ga", 0.0006, 0.8323, 0.5504], ["Ga", 0.0001, 0.3342, 0.5508], ["N", 0.0, 0.5, 0.5369], ["N", 0.1667, 0.8333, 0.5369], ["N", 0.0, 0.0, 0.5369], ["N", 0.1667, 0.3333, 0.5369], ["N", 0.3333, 0.6667, 0.5369], ["N", 0.3333, 0.1667, 0.5369], ["N", 0.5, 0.5, 0.5369], ["N", 0.6667, 0.8333, 0.5369], ["N", 0.5, 0.0, 0.5369], ["N", 0.6667, 0.3333, 0.5369], ["N", 0.8333, 0.6667, 0.5369], ["N", 0.8333, 0.1667, 0.5369], ["Ga", 0.0, 0.5, 0.4946], ["Ga", 0.1667, 0.8333, 0.4946], ["Ga", 0.0, 0.0, 0.4946], ["Ga", 0.1667, 0.3333, 0.4946], ["Ga", 0.3333, 0.6667, 0.4946], ["Ga", 0.3333, 0.1667, 0.4946], ["Ga", 0.5, 0.5, 0.4946], ["Ga", 0.6667, 0.8333, 0.4946], ["Ga", 0.5, 0.0, 0.4946], ["Ga", 0.6667, 0.3333, 0.4946], ["Ga", 0.8333, 0.6667, 0.4946], ["Ga", 0.8333, 0.1667, 0.4946], ["N", 0.1667, 0.6667, 0.4807], ["N", 0.3333, 1.0, 0.4807], ["N", 0.1667, 0.1667, 0.4807], ["N", 0.3333, 0.5, 0.4807], ["N", 0.5, 0.8333, 0.4807], ["N", 0.5, 0.3333, 0.4807], ["N", 0.6667, 0.6667, 0.4807], ["N", 0.8333, 1.0, 0.4807], ["N", 0.6667, 0.1667, 0.4807], ["N", 0.8333, 0.5, 0.4807], ["N", 0.0, 0.8333, 0.4807], ["N", 1.0, 0.3333, 0.4807], ["Ga", 0.1667, 0.6667, 0.4384], ["Ga", 0.3333, 1.0, 0.4384], ["Ga", 0.1667, 0.1667, 0.4384], ["Ga", 0.3333, 0.5, 0.4384], ["Ga", 0.5, 0.8333, 0.4384], ["Ga", 0.5, 0.3333, 0.4384], ["Ga", 0.6667, 0.6667, 0.4384], ["Ga", 0.8333, 1.0, 0.4384], ["Ga", 0.6667, 0.1667, 0.4384], ["Ga", 0.8333, 0.5, 0.4384], ["Ga", 0.0, 0.8333, 0.4384], ["Ga", 1.0, 0.3333, 0.4384], ["N", 0.0, 0.5, 0.4245], ["N", 0.1667, 0.8333, 0.4245], ["N", 0.0, 0.0, 0.4245], ["N", 0.1667, 0.3333, 0.4245], ["N", 0.3333, 0.6667, 0.4245], ["N", 0.3333, 0.1667, 0.4245], ["N", 0.5, 0.5, 0.4245], ["N", 0.6667, 0.8333, 0.4245], ["N", 0.5, 0.0, 0.4245], ["N", 0.6667, 0.3333, 0.4245], ["N", 0.8333, 0.6667, 0.4245], ["N", 0.8333, 0.1667, 0.4245], ["Ga", 0.0, 0.5, 0.3822], ["Ga", 0.1667, 0.8333, 0.3822], ["Ga", 0.0, 0.0, 0.3822], ["Ga", 0.1667, 0.3333, 0.3822], ["Ga", 0.3333, 0.6667, 0.3822], ["Ga", 0.3333, 0.1667, 0.3822], ["Ga", 0.5, 0.5, 0.3822], ["Ga", 0.6667, 0.8333, 0.3822], ["Ga", 0.5, 0.0, 0.3822], ["Ga", 0.6667, 0.3333, 0.3822], ["Ga", 0.8333, 0.6667, 0.3822], ["Ga", 0.8333, 0.1667, 0.3822], ["N", 0.1667, 0.6667, 0.3684], ["N", 0.3333, 1.0, 0.3684], ["N", 0.1667, 0.1667, 0.3684], ["N", 0.3333, 0.5, 0.3684], ["N", 0.5, 0.8333, 0.3684], ["N", 0.5, 0.3333, 0.3684], ["N", 0.6667, 0.6667, 0.3684], ["N", 0.8333, 1.0, 0.3684], ["N", 0.6667, 0.1667, 0.3684], ["N", 0.8333, 0.5, 0.3684], ["N", 0.0, 0.8333, 0.3684], ["N", 1.0, 0.3333, 0.3684], ["H", 0.3333, 1.0, 0.3463], ["H", 0.1667, 0.1667, 0.3463], ["H", 0.3333, 0.5, 0.3463], ["H", 0.5, 0.8333, 0.3463], ["H", 0.6667, 0.6667, 0.3463], ["H", 0.6667, 0.1667, 0.3463], ["H", 0.8333, 0.5, 0.3463], ["H", 0.0, 0.8333, 0.3463], ["H", 1.0, 0.3333, 0.3463], ["Ga", 0.0008, 0.4987, 0.0059], ["Ga", 0.1681, 0.836, 0.9989], ["Ga", 0.9998, 0.0006, 0.0014], ["Ga", 0.1668, 0.328, 0.9962], ["Ga", 0.3319, 0.664, 0.9989], ["Ga", 0.3313, 0.1624, 0.0018], ["Ga", 0.4982, 0.502, 0.0009], ["Ga", 0.6665, 0.8319, 0.9998], ["Ga", 0.5014, 0.0026, 0.9998], ["Ga", 0.6639, 0.3314, 0.0015], ["Ga", 0.8352, 0.6707, 0.9982], ["Ga", 0.83, 0.1654, 0.9992], ["N", 0.1668, 0.6672, 0.0134], ["N", 0.3355, 0.9993, 0.015], ["N", 0.1665, 0.1656, 0.0141], ["N", 0.328, 0.4952, 0.0134], ["N", 0.5001, 0.8337, 0.0128], ["N", 0.4983, 0.334, 0.0144], ["N", 0.6676, 0.6661, 0.014], ["N", 0.8309, 0.9995, 0.014], ["N", 0.6659, 0.1676, 0.015], ["N", 0.8334, 0.5017, 0.0127], ["N", 0.0009, 0.8334, 0.0139], ["N", 0.0018, 0.3315, 0.0129], ["Ga", 0.1687, 0.6688, 0.0563], ["Ga", 0.3341, 0.0001, 0.0564], ["Ga", 0.1668, 0.167, 0.0561], ["Ga", 0.3318, 0.4986, 0.0555], ["Ga", 0.5004, 0.8339, 0.0555], ["Ga", 0.4993, 0.3335, 0.0564], ["Ga", 0.667, 0.6668, 0.056], ["Ga", 0.8325, 0.9997, 0.056], ["Ga", 0.6662, 0.1661, 0.0564], ["Ga", 0.8321, 0.5008, 0.0564], ["Ga", 0.0005, 0.8335, 0.0558], ["Ga", 0.0008, 0.3312, 0.056], ["N", 0.0, 0.5, 0.07], ["N", 0.1667, 0.8333, 0.07], ["N", 0.0, 0.0, 0.07], ["N", 0.1667, 0.3333, 0.07], ["N", 0.3333, 0.6667, 0.07], ["N", 0.3333, 0.1667, 0.07], ["N", 0.5, 0.5, 0.07], ["N", 0.6667, 0.8333, 0.07], ["N", 0.5, 0.0, 0.07], ["N", 0.6667, 0.3333, 0.07], ["N", 0.8333, 0.6667, 0.07], ["N", 0.8333, 0.1667, 0.07], ["Ga", 0.0, 0.5, 0.1124], ["Ga", 0.1667, 0.8333, 0.1124], ["Ga", 0.0, 0.0, 0.1124], ["Ga", 0.1667, 0.3333, 0.1124], ["Ga", 0.3333, 0.6667, 0.1124], ["Ga", 0.3333, 0.1667, 0.1124], ["Ga", 0.5, 0.5, 0.1124], ["Ga", 0.6667, 0.8333, 0.1124], ["Ga", 0.5, 0.0, 0.1124], ["Ga", 0.6667, 0.3333, 0.1124], ["Ga", 0.8333, 0.6667, 0.1124], ["Ga", 0.8333, 0.1667, 0.1124], ["N", 0.1667, 0.6667, 0.1262], ["N", 0.3333, 1.0, 0.1262], ["N", 0.1667, 0.1667, 0.1262], ["N", 0.3333, 0.5, 0.1262], ["N", 0.5, 0.8333, 0.1262], ["N", 0.5, 0.3333, 0.1262], ["N", 0.6667, 0.6667, 0.1262], ["N", 0.8333, 1.0, 0.1262], ["N", 0.6667, 0.1667, 0.1262], ["N", 0.8333, 0.5, 0.1262], ["N", 0.0, 0.8333, 0.1262], ["N", 1.0, 0.3333, 0.1262], ["Ga", 0.1667, 0.6667, 0.1685], ["Ga", 0.3333, 1.0, 0.1685], ["Ga", 0.1667, 0.1667, 0.1685], ["Ga", 0.3333, 0.5, 0.1685], ["Ga", 0.5, 0.8333, 0.1685], ["Ga", 0.5, 0.3333, 0.1685], ["Ga", 0.6667, 0.6667, 0.1685], ["Ga", 0.8333, 1.0, 0.1685], ["Ga", 0.6667, 0.1667, 0.1685], ["Ga", 0.8333, 0.5, 0.1685], ["Ga", 0.0, 0.8333, 0.1685], ["Ga", 1.0, 0.3333, 0.1685], ["N", 0.0, 0.5, 0.1824], ["N", 0.1667, 0.8333, 0.1824], ["N", 0.0, 0.0, 0.1824], ["N", 0.1667, 0.3333, 0.1824], ["N", 0.3333, 0.6667, 0.1824], ["N", 0.3333, 0.1667, 0.1824], ["N", 0.5, 0.5, 0.1824], ["N", 0.6667, 0.8333, 0.1824], ["N", 0.5, 0.0, 0.1824], ["N", 0.6667, 0.3333, 0.1824], ["N", 0.8333, 0.6667, 0.1824], ["N", 0.8333, 0.1667, 0.1824], ["Ga", 0.0, 0.5, 0.2247], ["Ga", 0.1667, 0.8333, 0.2247], ["Ga", 0.0, 0.0, 0.2247], ["Ga", 0.1667, 0.3333, 0.2247], ["Ga", 0.3333, 0.6667, 0.2247], ["Ga", 0.3333, 0.1667, 0.2247], ["Ga", 0.5, 0.5, 0.2247], ["Ga", 0.6667, 0.8333, 0.2247], ["Ga", 0.5, 0.0, 0.2247], ["Ga", 0.6667, 0.3333, 0.2247], ["Ga", 0.8333, 0.6667, 0.2247], ["Ga", 0.8333, 0.1667, 0.2247], ["N", 0.1667, 0.6667, 0.2386], ["N", 0.3333, 1.0, 0.2386], ["N", 0.1667, 0.1667, 0.2386], ["N", 0.3333, 0.5, 0.2386], ["N", 0.5, 0.8333, 0.2386], ["N", 0.5, 0.3333, 0.2386], ["N", 0.6667, 0.6667, 0.2386], ["N", 0.8333, 1.0, 0.2386], ["N", 0.6667, 0.1667, 0.2386], ["N", 0.8333, 0.5, 0.2386], ["N", 0.0, 0.8333, 0.2386], ["N", 1.0, 0.3333, 0.2386], ["H", 0.3333, 1.0, 0.2606], ["H", 0.1667, 0.1667, 0.2606], ["H", 0.3333, 0.5, 0.2606], ["H", 0.5, 0.8333, 0.2606], ["H", 0.6667, 0.6667, 0.2606], ["H", 0.6667, 0.1667, 0.2606], ["H", 0.8333, 0.5, 0.2606], ["H", 0.0, 0.8333, 0.2606], ["H", 1.0, 0.3333, 0.2606], ["N", 0.4672, 0.5948, 0.9019], ["O", 0.3327, 0.0136, 0.7529], ["O", 0.546, 0.2065, 0.8623], ["Ti", 0.6839, 0.6761, 0.7186], ["Ti", 0.4879, 0.3346, 0.9468], ["Al", 0.6702, 0.1808, 0.9451], ["Ti", 0.9032, 0.342, 0.8933], ["O", 0.2204, 0.0144, 0.8552], ["O", 0.9027, 0.3886, 0.7473], ["O", 0.4697, 0.4804, 0.6484], ["Ti", 0.9314, 0.9829, 0.7221], ["Al", 0.675, 0.6043, 0.8384], ["O", 0.8588, 0.002, 0.6855], ["Al", 0.9344, 0.6373, 0.8698], ["N", 0.3587, 0.6946, 0.6495], ["O", 0.5435, 0.0121, 0.6451], ["O", 0.1299, 0.8455, 0.803], ["Ti", 0.7076, 0.1908, 0.6689], ["Al", 0.1668, 0.5553, 0.8621], ["N", 0.1244, 0.1094, 0.6943], ["N", 0.1617, 0.1202, 0.9016], ["O", 0.355, 0.3261, 0.8549], ["N", 0.6134, 0.169, 0.7506], ["N", 0.6598, 0.9364, 0.8002], ["N", 0.4248, 0.6849, 0.79], ["Ti", 0.5309, 0.3749, 0.674], ["O", 0.0902, 0.0873, 0.7901], ["O", 0.234, 0.7015, 0.7479], ["O", 0.8292, 0.4743, 0.8857], ["N", 0.0079, 0.6064, 0.7006], ["O", 0.998, 0.1398, 0.743], ["O", 0.7435, 0.8554, 0.7356], ["Ti", 0.2064, 0.2896, 0.7202], ["N", 0.6578, 0.3354, 0.6509], ["Al", 0.279, 0.9876, 0.821], ["Ti", 0.8567, 0.5103, 0.6722], ["O", 0.2, 0.86, 0.9611], ["O", 0.5847, 0.9533, 0.8576], ["O", 0.5081, 0.036, 0.9596], ["Ti", 0.0313, 0.4401, 0.7181], ["N", 0.4305, 0.9597, 0.8131], ["O", 0.354, 0.4015, 0.6975], ["Ti", 0.0263, 0.9659, 0.8782], ["Ti", 0.991, 0.7561, 0.7209], ["O", 0.0473, 0.92, 0.7441], ["Ti", 0.084, 0.2366, 0.7787], ["N", 0.6324, 0.7481, 0.847], ["O", 0.6059, 0.3832, 0.7606], ["O", 0.1453, 0.279, 0.958], ["Ti", 0.8405, 0.842, 0.9425], ["Ti", 0.3776, 0.331, 0.8157], ["Al", 0.3395, 0.9992, 0.9455], ["O", 0.5711, 0.6057, 0.7504], ["O", 0.0115, 0.9823, 0.6448], ["O", 0.3164, 0.1361, 0.6489], ["O", 0.1818, 0.8728, 0.7011], ["Ti", 0.5419, 0.881, 0.6714], ["N", 0.7411, 0.7493, 0.7939], ["O", 0.6437, 0.0387, 0.6929], ["O", 0.3392, 0.154, 0.8024], ["Ti", 0.3789, 0.567, 0.6752], ["Ti", 0.047, 0.1507, 0.9295], ["O", 0.4964, 0.4931, 0.9607], ["O", 0.5195, 0.8373, 0.9157], ["Ti", 0.4855, 0.6891, 0.9369], ["O", 0.8066, 0.1739, 0.9613], ["O", 0.5643, 0.48, 0.8108], ["O", 0.9967, 0.7964, 0.8877], ["Ti", 0.2408, 0.5664, 0.7746], ["O", 0.0708, 0.5013, 0.8948], ["Ti", 0.7032, 0.5782, 0.7766], ["O", 0.8328, 0.3466, 0.6904], ["Ti", 0.1789, 0.0025, 0.6708], ["Ti", 0.1982, 0.7154, 0.6776], ["Ti", 0.636, 0.1267, 0.8446], ["O", 0.2843, 0.2161, 0.7465], ["O", 0.3564, 0.0245, 0.9087], ["O", 0.3474, 0.1602, 0.9613], ["O", 0.1716, 0.8319, 0.6479], ["O", 0.2148, 0.5613, 0.693], ["O", 0.9539, 0.2294, 0.803], ["Ti", 0.3523, 0.8698, 0.7346], ["Ti", 0.3291, 0.1346, 0.8854], ["O", 0.8429, 0.1806, 0.647], ["Ti", 0.746, 0.3294, 0.7703], ["O", 0.382, 0.8382, 0.6954], ["O", 0.9646, 0.2255, 0.9094], ["O", 0.1418, 0.2959, 0.6443], ["O", 0.5105, 0.8927, 0.7519], ["Ti", 0.4621, 0.8038, 0.824], ["O", 0.4884, 0.2379, 0.7023], ["N", 0.1668, 0.4148, 0.746], ["O", 0.1208, 0.3829, 0.8506], ["O", 0.6243, 0.4954, 0.8688], ["O", 0.9719, 0.9966, 0.9617], ["O", 0.8165, 0.6466, 0.7416], ["O", 0.0635, 0.6291, 0.8479], ["O", 0.9862, 0.5309, 0.6457], ["O", 0.6877, 0.208, 0.8041], ["Ti", 0.601, 0.7851, 0.7705], ["O", 0.7089, 0.2519, 0.9107], ["O", 0.6696, 0.8058, 0.9592], ["O", 0.6731, 0.5212, 0.6921], ["N", 0.8851, 0.7966, 0.6969], ["O", 0.1101, 0.5723, 0.797], ["O", 0.26, 0.3767, 0.7972], ["O", 0.3402, 0.6486, 0.9605], ["Al", 0.6469, 0.3537, 0.8868], ["O", 0.8301, 0.6806, 0.6458], ["Ti", 0.0127, 0.6587, 0.8105], ["Ti", 0.9749, 0.2194, 0.842], ["Al", 0.1932, 0.0472, 0.7663], ["Ti", 0.4792, 0.2181, 0.7412], ["O", 0.8519, 0.7002, 0.9588], ["Ti", 0.567, 0.035, 0.7836], ["Ti", 0.0193, 0.1731, 0.6698], ["O", 0.6427, 0.3205, 0.9612], ["O", 0.8942, 0.9457, 0.9091], ["O", 0.8587, 0.6636, 0.8379], ["O", 0.0407, 0.2958, 0.698], ["O", 0.6773, 0.8442, 0.6457], ["N", 0.4784, 0.3209, 0.908], ["O", 0.9376, 0.0199, 0.848], ["Al", 0.4593, 0.4468, 0.8833], ["Ti", 0.7691, 0.882, 0.8229], ["N", 0.8284, 0.2361, 0.8573], ["Ti", 0.5116, 0.7601, 0.8789], ["Ti", 0.8372, 0.844, 0.6611], ["O", 0.8415, 0.534, 0.7893], ["N", 0.3503, 0.6939, 0.8556], ["O", 0.5423, 0.7013, 0.6924]]}, "definitions": "The barrier for holes is the channel's valence edge less the insulator's, and that for electrons is the insulator's conduction edge less the channel's. By our own rule, the glass's valence edge passes over one filled level for every 20 anions, which in oxides usually puts it 0.2 to 0.7 eV under the highest, and with nitrogen can put it further. Its conduction edge passes over up to as many empty levels that are spread over fewer than ten atoms.", "run_times": ["r²SCAN and HSE06 on the channel's crystal (4 atoms): 11 s on 16 vCPUs (Intel Xeon).", "melt, quench and vibrations of the glass with PET-MAD, 6 runs (109 atoms): 1,982 to 2,164 s each on 4 vCPUs (AMD EPYC).", "r²SCAN relaxation of the glass in the DFT code, 6 runs (109 atoms): 242 to 637 s each on 16 vCPUs (AMD EPYC).", "levels of the glass in the DFT code, once with HSE06 and twice with dielectric-dependent PBE0, 6 runs (109 atoms): 271 to 1,607 s each on 16 vCPUs (AMD EPYC, Intel Xeon).", "melt and quench of the insulator on the channel with PET-MAD, 10 runs (299 atoms): 1,176 to 2,366 s each on 16 vCPUs (AMD EPYC).", "r²SCAN relaxation of the stack in the DFT code, 10 runs (389 atoms): 447 to 1,039 s each on 16 vCPUs (AMD EPYC, Intel Xeon)."]}